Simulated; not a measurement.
{"formula": "RhPb", "space_group": "P6/mmm", "property": "relaxed structure and ground state", "method": {"name": "OFR2", "program": "VASP 6.6.1", "in_general": "The crystal is relaxed with density functional theory in VASP, a plane-wave PAW code, using OFR2, a meta-GGA functional that takes the density's Laplacian in place of the orbitals' kinetic energy, with spin. DFT starts from a learned potential's guess (PET-MAD or PET-OMat) where that lies near the starting structure, and from the starting structure too where the guess goes far. A few collinear magnetic orders are tried wherever a moment survives, and the relaxation keeps the starting symmetry unless such an order lowers it. All this is at 0 K, for perfectly ordered crystals, without zero-point energy, spin–orbit coupling, a Hubbard U or long-range dispersion forces. VASP gives the energies, forces and stresses, and our own optimiser moves the atoms and the cell, with the stress corrected for the finite cutoff. In our tests 14 of 17 magnets with up to four atoms gave a result, for 4 to 38 core-hours each, and most larger ones hadn't after three hours on 16 CPUs. Its stress missed its energy's slope by enough to move the volumes of elemental H, Mn and Fe by 4 to 5%, and its forces on Zr were noisy by up to 0.08 eV/Å. Two elements that it doesn't take here converged in it to energies that seem too low by over 0.1 eV per atom, and a compound could do the same.", "caveats": ["In our tests this functional took one or more elements, which it isn't run on, to energies that seem too low by over 0.1 eV per atom. A compound could do the same."]}, "values": {"volume_Å3_per_atom": 20.64, "density_g_per_cm3": 12.47, "formation_energy_eV_per_atom": -0.103, "band_gap_eV": 0.0, "magnetic_order": "none"}, "structure": {"cell": {"a": 5.67, "c": 4.45}, "sites": [["Rh", "3f", 0.5, 0, 0], ["Pb", "1a", 0, 0, 0], ["Pb", "2d", "1/3", "2/3", 0.5]], "relaxed_in": "OFR2", "starting_structure": "a measured one from the Crystallography Open Database", "before_relaxation": {"space_group": "P6/mmm", "cell": {"a": 5.678, "c": 4.428}, "sites": [["Rh", "3f", 0.5, 0, 0], ["Pb", "1a", 0, 0, 0], ["Pb", "2d", "1/3", "2/3", 0.5]]}}, "measured": ["Measured at an unlisted temperature: a = 5.678 Å and c = 4.428 Å (Zeitschrift für Metallkunde 63, 751, 1972; COD 1537877). The relaxed volume is 0.2% larger."], "notes_on_the_results": {"notes": ["Relaxed RhPb: space group P6/mmm, 6 atoms in the primitive cell, 20.64 Å³ per atom, 12.47 g/cm³", "Neighbours: Rh has 6 Pb (4 at 2.76 and 2 at 2.83 Å) and 4 Rh at 2.83 Å. Pb1 has 6 Rh at 2.83 Å. Pb2 has 6 Rh at 2.76 Å and 3 Pb at 3.27 Å.", "Formation energy: −0.103 eV per atom, from fcc Rh (space group Fm-3m) and fcc Pb (space group Fm-3m).", "Magnetism: no moments. No lower state came from starting with parallel spins.", "Band gap (OFR2): none, so it is a metal. The density of states at the Fermi level, averaged over about 0.1 eV, is 0.33 per eV per atom."]}, "run_times": {"this_calculation": ["VASP, OFR2 single point, 4 runs (6 atoms): from 1.9 min (4×4×4 k-mesh, spin-polarised, light settings) to 3.1 min (441 k-points) on 4 vCPUs, summing to 9.7 min.", "The learned potential PET-OMat, finite-difference Hessian to precondition DFT's relaxation, 2 runs (6 atoms): 8 s each on 4 vCPUs (AMD EPYC).", "VASP, OFR2 relaxation, 2 runs (6 atoms, 3 steps): 2.1 min (189 k-points) and 4.2 min (441 k-points) on 16 vCPUs.", "VASP, OFR2 single point with band energies (6 atoms, 441 k-points, bands at 106 k-points): 2.3 min on 16 vCPUs (Intel Xeon).", "Together these used 3.0 vCPU-hours."]}}